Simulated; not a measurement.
{"formula": "ZrPd3Au3", "space_group": "P6_3/m", "property": "plasma frequency and Fermi velocity", "method": {"name": "r²SCAN", "program": "The DFT code and BoltzTraP2 26.3.1", "known_error": "In our tests on 28 metals, its plasma frequencies missed the measured ones by 13% in the median and were mostly too high, most of all in the magnets Fe and FeSn, at 1.7 and 2.6 times the measured."}, "notes": ["BoltzTraP2 interpolated the bands from 5432 irreducible k-points. The sums over the Fermi surface are at 300 K, without spin–orbit coupling. The plasma frequency is Drude's, unscreened. All electrons are taken to have one mean free path λ, which isn't calculated. Correlations that make electrons heavier are left out."], "structure": {"cell": {"a": 7.554, "c": 4.762}, "sites": [["Zr", "2c", "1/3", "2/3", 0.25], ["Pd", "6h", 0.052, 0.2438, 0.25], ["Au", "6h", 0.4662, 0.3706, 0.25]], "relaxed_in": "r²SCAN", "starting_structure": "a calculated one from the Alexandria database"}, "values": {"plasma_frequency_eV": 2.79, "rms_fermi_velocity_1e5_m_per_s": 3.6, "resistivity_times_mean_free_path_1e-16_ohm_m2": 24.6, "lowest_plasma_frequency_eV": 2.29, "highest_plasma_frequency_eV": 3.58, "resistivity_times_mean_free_path_along_best_axis_1e-16_ohm_m2": 17.2, "resistivity_times_mean_free_path_along_worst_axis_1e-16_ohm_m2": 31.3}, "ground_state": {"method": "r²SCAN", "program": "dft", "energy_above_hull_meV_per_atom": 75, "magnetic_order": "none"}, "notes_on_the_results": {"notes": ["The plasma frequency is 2.29 eV in the ab plane and 3.58 along c, with a root mean square of 2.79. On their own k-mesh, these sums have 0.39 states per eV and atom at the Fermi level.", "The resistivity times λ is 31.3 × 10⁻¹⁶ Ω m² in the ab plane and 17.2 along c, with a harmonic mean of 24.6."]}, "run_times": {"this_property": ["r²SCAN single point with band energies, 19 runs (14 atoms, 216 k-points): from 13 s (bands at 48 k-points) to 82 s (bands at 776 k-points) on 16 vCPUs (Intel Xeon), summing to 15 min.", "BoltzTraP2, band interpolation and Boltzmann transport, 5 runs (14 atoms): from 4 s (8 bands, 48 irreducible k-points) to 25 s (8 bands, 1,960 irreducible k-points) on 4 vCPUs (AMD EPYC), summing to 44 s.", "BoltzTraP2, band interpolation and Boltzmann transport (14 atoms, 8 bands, 5,432 irreducible k-points): 2.0 min on 32 vCPUs (AMD EPYC).", "Together these used 5.0 vCPU-hours."]}}